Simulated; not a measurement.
{"formula": "CsRbRu2S4", "space_group": "Cm", "property": "refractive index and optical absorption", "method": {"name": "r²SCAN+rVV10 by independent particles, moved to HSE06's gap, without excitons, local fields, phonons or spin–orbit coupling", "program": "dft", "known_error": "We have no test on magnets, and in our tests on 54 other crystals with direct gaps over 1.2 eV, it missed the refractive index measured below the gap by 3% on average."}, "notes": ["The onsets share the error of HSE06's gap. In our one test on a magnet of a 4d or 5d metal HSE06's gap was about 2 eV wider than the measured one, and in 44 magnetic insulators of 3d metals it missed by 0.7 eV on average.", "The remaining notes are on the crystal's structure and ground state.", "r²SCAN+rVV10 can choose the wrong magnetic order, or give one to a crystal that really has none."], "caution": "Some of these results are doubtful; see the notes after them.", "values": {"refractive_index_at_long_wavelengths": 3.07, "electronic_permittivity": 9.71, "refractive_index_at_589_nm": 2.87, "refractive_index_at_589_nm_by_polarisation": {"along a": 2.3, "perpendicular to the ab plane": 2.39, "along b": 3.93}, "birefringence_at_long_wavelengths": 1.242, "birefringence_at_589_nm": 1.632, "abbe_number": null, "onset_of_direct_absorption_at_1_per_μm_eV": 1.22, "onset_above_band_gap_eV": 0.2, "onset_of_direct_absorption_at_10_per_μm_eV": 1.25, "direct_absorption_at_589_nm_per_μm": 18, "efficiency_of_an_ideal_solar_cell_0.5_μm_thick_by_direct_absorption_percent": 26.0}, "structure": {"cell": {"a": 12.644, "b": 5.406, "c": 6.923, "beta": 116.89}, "sites": [["Cs", "2a", 0, 0, 0], ["Rb", "2a", 0.3398, 0, 0.2801], ["Ru", "4b", 0.1661, 0.2502, 0.6353], ["S", "2a", 0.0053, 0, 0.5142], ["S", "2a", 0.3258, 0, 0.7533], ["S", "2a", 0.6569, 0, 0.3689], ["S", "2a", 0.678, 0, 0.9048]], "relaxed_in": "r²SCAN+rVV10", "starting_structure": "a calculated one from the Open Quantum Materials Database"}, "ground_state": {"method": "r²SCAN+rVV10", "program": "dft", "energy_above_hull_meV_per_atom": 93, "magnetic_order": "antiferromagnetic"}, "notes_on_the_results": {"notes": ["Every transition is moved up by 0.91 eV, which makes the least direct gap 1.22 eV, as in HSE06. The band gap in HSE06 is 1.02 eV, and without phonons nothing is absorbed between the two.", "The transition across r²SCAN+rVV10's least direct gap is weak: its Kane energy 2|p|²/m is 0.06 eV, as a mean over polarisations. The first transition at that point whose mean Kane energy is 1 eV or more lies 2.97 eV higher. But absorption is strong just above that gap, so the transition across the least direct gap doesn't describe the edge.", "The polarisations' onsets lie close together: their spread, from where one reaches 1 per μm to where all do, is 0.02 eV.", "Up to 8 eV, the mean ε₂, smoothed by 0.1 eV, has 5 peaks, of which the lowest in energy and the most prominent are 8.9 at 1.4 eV, 9.8 at 2.7 eV, 9.0 at 4.1 eV and 6.6 at 6.3 eV.", "Light of 589 nm lies above the direct gap, so the index there is the real part of a complex one, which we haven't tested and which can change fast with the wavelength. The mean index rises by 0.5781 from 656 to 486 nm, for an Abbe number of 3.2, which doesn't count, since the crystal absorbs at or near those wavelengths.", "The mean indices, the absorption, its onsets and the efficiency are from n and k averaged over the three principal polarisations, whose permittivities are the eigenvalues of the complex tensor. The electronic permittivity is the mean of those eigenvalues in the static limit, and so needn't be the mean index squared. At 589 nm the three polarisations have indices of 2.30, 2.39 and 3.93, and coefficients 4πk/λ of 1.9, 3.2 and 50 per μm. Where the polarisations differ much, a real film or powder can be far from their mean, depending on its grains' size and orientation.", "Sunlight (AM1.5G) offers 47.2 mA/cm² above the band gap of 1.02 eV, of which a film 500 nm thick on a mirror, with no reflection at its front, absorbs 39.0 by direct transitions. With only the radiative loss of a perfect absorber with that gap, a film's efficiency would be 26.0%. That is as uncertain as the absorption near the edge.", "The shift exceeds the gap that it corrects, so the strength of the absorption near the edge is uncertain. Where that absorption is strong, the index is uncertain too, even at long wavelengths. In a magnet one shift for all transitions is crude, and those within an ion's own shell, which colour many such crystals, are missing.", "HSE06 can hold up moments and open a false gap in a compound of a 4d or 5d metal that is really a metal, as many ruthenates and molybdates are.", "The remaining notes are on the crystal's structure and ground state.", "The crystal's relaxation began in space group Imm2 with 8 atoms in the primitive cell, and didn't keep that symmetry.", "Calculated moments can open a gap as narrow as this crystal's in one that is really a metal, as r²SCAN's do in TaSe₂, though a real gap may also be wider.", "The ground state leaves out spin–orbit coupling, which is strong on Ru, and can change or remove the moments, and with them the order and any gap."]}, "run_times": {"this_property": ["HSE06 single point with band energies (16 atoms, 24 k-points, bands at 7 k-points, spin-polarised): 93 s on 16 vCPUs (Intel Xeon).", "r²SCAN+rVV10 single point with independent-particle optics (16 atoms, 240 k-points, 120-point k-mesh for the optics, 170 bands, k·p interpolation between the k-points, spin-polarised): 2.5 min on 16 vCPUs (Intel Xeon).", "r²SCAN+rVV10 single point with independent-particle optics (16 atoms, 240 k-points, 1 k-point for the optics, 41 empty bands, spin-polarised): 2.6 min on 16 vCPUs (Intel Xeon).", "Together these used 1.8 vCPU-hours."]}}